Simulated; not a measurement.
{"material": "Au on ZnS(110)", "family": "semiconductors under one contact", "design": {"semiconductor": "ZnS", "face": "(110)", "contact": "Au"}, "name": "Au on ZnS(110)", "semiconductor": "ZnS", "semiconductor_face": "(110)", "contact": "Au", "contact_structure": "fcc", "contact_space_group": "Fm-3m", "spin": "none, so any magnetic order is left out", "terminating_element": null, "segregated_element": null, "method": "Periodic cells of alternating semiconductor and contact, each with two interfaces and its own orientation of the contact, which takes the strain. The learned potential PET-MAD chose each cell's endings and arrangement. Our DFT code then relaxed all but the semiconductor's middle in r²SCAN (PAW, 480 eV). A barrier joins r²SCAN's Fermi level to the bulk's HSE06 band edges through the electrostatic potential in that middle, with spin–orbit coupling in the valence edge. It and the interface energy are means of the cell's two interfaces. The interface energy is against the bulk semiconductor and the strained contact, whose strain energy is the learned potential's, at the chemical potentials given, which are in the middle of any range that is left free, and against the pure element for any added atoms. That with no reservoir has each cell at the potentials that favour it least, of those that the two crystals allow. A relaxation has settled once its forces are under 0.12 eV/Å and the next step promises under 0.03 eV, or once they are under 0.35 eV/Å and two steps have gained under 0.03 eV.", "check_against_measurements": {"summary": "The calculated electron barriers were compared with 84 published values, for cleanly laid metals and a few silicides on 16 semiconductors, and their difference between two semiconductors under one contact was 0.42 eV off (root mean square), or 0.38 eV without two partly finished cases. Diamond, SiC, GaN and ZnO were then set aside, as their barriers had been 0.6 to 1.2 eV off in separate checks of changing the contact, and on the other eleven it was 0.30 eV off, against 0.58 eV for predicting none, with barriers that were 0.16 eV too low on average, and nearly 0.4 eV on ZnS, ZnTe and CdTe. The difference between two contacts on one III–V crystal was worse than predicting none, and so was that between two nitrides or other such compounds on Si or Ge. On Ge, counting a later comparison, six of the seven contacts that were calculated under 0.35 eV measure 0.49 to 0.60. The ordered alloys, InAs, GaSb, AlSb, AlP, BP, BAs, BeTe, CdSe, the polar faces of CdS, compound contacts on any of these but Si and Ge, hole barriers, interface energies and the effect of changing the face are unchecked.", "properties": {"electron barrier": {"bar": "missed, with an error in a change of 0.42 eV, against a bar of 0.40 and 1.50 for predicting no change, once two partly finished cases are counted", "least_change_taken_as_resolved": "0.45 eV"}}, "failed": {"a barrier's change between two contacts on one III–V crystal": "an error in a change of 0.22 eV, against a bar of 0.40 and 0.17 for predicting no change", "a barrier's change between two nitrides or other such compounds on Si or Ge": "an error in a change of 0.36 eV, against a bar of 0.40 and 0.26 for predicting no change"}}, "notes": ["every interface is clean and at 0 K; the search lets the outer 3 to 4 Å of each crystal mix, which for a reactive metal can take up most or all of the contact, as that may be only 11 Å thick", "the search is short and can miss the lowest arrangement, and the barriers have no image lowering or band bending", "the k-mesh is shifted to leave out the zone's centre, so states at a band's very edge aren't sampled; a negative barrier means that the Fermi level lies in the band, and its size is rough", "VASP supplied the band edges' small steps from the k-mesh to the true extrema, and the spin–orbit shift"], "electron_barrier_eV": 1.6, "hole_barrier_eV": 1.76, "hse06_band_gap_eV": 3.36, "interface_energy_J_per_m2": 1.05, "interface_energy_with_no_reservoir_J_per_m2": 1.05, "values_are": "means over the cells", "cells_without_a_result": 0, "barrier_standard_error_eV": 0.07, "barrier_standard_error_is": "from the 0.14 eV by which such a contact's cells usually scatter", "chemical_potentials_against_the_elements_eV": {"Zn": -0.98, "S": -0.98, "Au": 0.0}, "cells": [{"contact_face": "(111)", "contact_strains_percent": [4.0, -2.5], "area_angstrom2": 82.1, "formula": "Au66S52Zn52", "electron_barrier_eV": 1.64, "hole_barrier_eV": 1.72, "interface_energy_J_per_m2": 1.07, "k_mesh": [4, 4, 1], "largest_force_eV_per_angstrom": 0.057, "relaxation_settled": true, "thickest_mixed_layer_angstrom": 0.0, "contact_atoms": 66, "contact_atoms_over_3.6_angstrom_from_the_semiconductors": 44, "structure_from_the_learned_potential": {"lattice_angstrom": [[7.62, 0.0, 0.0], [0.0, 10.776, 0.0], [0.693, 3.678, 39.507]], "species": ["Au", "Au", "Au", "Au", "Au", "Au", "Au", "Au", "Au", "Au", "Au", "Au", "Au", "Au", "Au", "Au", "Au", "Au", "Au", "Au", "Au", "Au", "Zn", "Zn", "Zn", "S", "S", "S", "S", "Zn", "S", "S", "S", "S", "Zn", "Zn", "Zn", "Zn", "Zn", "Zn", "Zn", "Zn", "S", "S", "S", "S", "S", "S", "S", "S", "Zn", "Zn", "Zn", "Zn", "S", "S", "S", "S", "Zn", "Zn", "Zn", "Zn", "S", "S", "S", "S", "Zn", "Zn", "Zn", "Zn", "S", "S", "S", "S", "Zn", "Zn", "Zn", "Zn", "S", "S", "S", "S", "Zn", "Zn", "Zn", "Zn", "S", "S", "S", "S", "Zn", "Zn", "Zn", "Zn", "S", "S", "S", "S", "Zn", "Zn", "Zn", "Zn", "S", "S", "S", "S", "Zn", "Zn", "Zn", "Zn", "Zn", "Zn", "Zn", "Zn", "S", "S", "S", "S", "Zn", "S", "S", "S", "S", "Zn", "Zn", "Zn", "Au", "Au", "Au", "Au", "Au", "Au", "Au", "Au", "Au", "Au", "Au", "Au", "Au", "Au", "Au", "Au", "Au", "Au", "Au", "Au", "Au", "Au", "Au", "Au", "Au", "Au", "Au", "Au", "Au", "Au", "Au", "Au", "Au", "Au", "Au", "Au", "Au", "Au", "Au", "Au", "Au", "Au", "Au", "Au"], "cartesian_positions_angstrom": [[2.741, 1.978, -16.253], [3.413, 4.99, -16.244], [7.571, 1.004, -16.2], [0.618, 3.95, -16.217], [6.855, 8.858, -16.188], [5.474, 2.994, -16.208], [4.071, 7.903, -16.166], [1.277, 6.837, -16.153], [6.164, 5.893, -16.147], [4.813, 10.803, -16.144], [2.03, 9.874, -16.104], [2.326, 3.668, -14.002], [0.874, 8.416, -13.895], [7.11, 2.595, -13.849], [5.676, 7.488, -13.784], [5.021, 4.707, -13.821], [3.717, 9.645, -13.804], [6.647, 10.544, -13.771], [4.496, 1.677, -13.725], [2.933, 6.611, -13.685], [1.763, 0.936, -13.648], [0.207, 5.599, -13.637], [1.928, 2.698, -11.511], [1.869, 8.021, -11.464], [5.755, 2.779, -11.474], [7.566, 9.477, -11.461], [3.845, 4.115, -11.441], [0.062, 4.162, -11.444], [3.756, 9.387, -11.339], [5.691, 8.14, -11.246], [5.734, 1.375, -9.6], [1.903, 1.381, -9.586], [1.887, 6.732, -9.541], [5.717, 6.702, -9.471], [0.011, 10.804, -9.532], [3.813, 10.845, -9.523], [3.793, 5.397, -9.509], [0.008, 5.381, -9.467], [5.709, 2.688, -7.648], [1.906, 2.694, -7.634], [1.912, 8.106, -7.639], [5.715, 8.108, -7.6], [3.814, 9.461, -7.638], [0.005, 9.449, -7.636], [3.806, 4.038, -7.621], [7.618, 4.025, -7.597], [5.714, 6.741, -5.712], [5.715, 1.353, -5.727], [1.908, 6.749, -5.731], [1.905, 1.351, -5.723], [0.0, 0.006, -5.714], [0.004, 5.397, -5.708], [3.811, 0.006, -5.711], [3.808, 5.39, -5.715], [0.0, 9.429, -3.81], [0.0, 4.041, -3.81], [3.81, 9.429, -3.81], [3.81, 4.041, -3.81], [1.905, 2.694, -3.81], [1.905, 8.082, -3.81], [5.715, 2.694, -3.81], [5.715, 8.082, -3.81], [1.905, 1.347, -1.905], [1.905, 6.735, -1.905], [5.715, 1.347, -1.905], [5.715, 6.735, -1.905], [3.81, 5.388, -1.905], [3.81, 0.0, -1.905], [7.62, 5.388, -1.905], [7.62, 0.0, -1.905], [3.81, 4.041, 0.0], [3.81, 9.429, 0.0], [0.0, 4.041, 0.0], [0.0, 9.429, 0.0], [5.715, 8.082, 0.0], [5.715, 2.694, 0.0], [1.905, 8.082, 0.0], [1.905, 2.694, 0.0], [5.715, 6.735, 1.905], [5.715, 1.347, 1.905], [1.905, 6.735, 1.905], [1.905, 1.347, 1.905], [0.0, 0.0, 1.905], [0.0, 5.388, 1.905], [3.81, 0.0, 1.905], [3.81, 5.388, 1.905], [0.0, 9.429, 3.81], [0.0, 4.041, 3.81], [3.81, 9.429, 3.81], [3.81, 4.041, 3.81], [1.905, 2.694, 3.81], [1.905, 8.082, 3.81], [5.715, 2.694, 3.81], [5.715, 8.082, 3.81], [1.905, 1.358, 5.73], [1.903, 6.734, 5.72], [5.711, 1.35, 5.71], [5.712, 6.738, 5.725], [3.809, 5.39, 5.714], [3.805, -0.0, 5.717], [-0.002, 5.391, 5.716], [0.001, 0.007, 5.71], [7.612, 9.405, 7.594], [3.8, 9.419, 7.619], [0.0, 4.052, 7.633], [3.81, 4.066, 7.638], [5.71, 2.711, 7.603], [1.9, 8.074, 7.633], [1.909, 2.71, 7.643], [5.703, 8.069, 7.648], [0.004, 10.76, 9.466], [3.79, 10.774, 9.512], [3.808, 5.442, 9.53], [7.62, 5.402, 9.53], [5.712, 1.302, 9.468], [1.883, 1.332, 9.542], [1.895, 6.752, 9.58], [5.726, 6.751, 9.596], [5.676, 2.729, 11.255], [3.74, 3.972, 11.339], [0.058, 9.542, 11.438], [3.842, 9.485, 11.438], [7.552, 4.065, 11.449], [5.756, 8.153, 11.47], [1.856, 2.605, 11.478], [1.923, 8.08, 11.488], [0.183, 0.159, 13.667], [1.746, 6.236, 13.636], [2.925, 1.16, 13.695], [4.469, 6.995, 13.704], [6.649, 5.1, 13.724], [3.738, 4.2, 13.802], [5.654, 2.004, 13.773], [4.974, 9.98, 13.832], [7.098, 7.909, 13.82], [0.878, 2.967, 13.905], [2.255, 8.964, 13.999], [6.703, 9.61, 16.135], [5.376, 3.73, 16.115], [3.266, 5.676, 16.16], [0.532, 4.701, 16.161], [6.04, 6.602, 16.16], [2.613, 2.776, 16.164], [7.392, 1.706, 16.17], [1.859, 10.609, 16.207], [4.608, 0.769, 16.206], [3.971, 8.599, 16.248], [1.16, 7.624, 16.245], [0.069, 6.302, 18.563], [4.928, 5.33, 18.552], [2.149, 4.355, 18.566], [0.754, 9.278, 18.568], [5.63, 8.277, 18.547], [2.844, 7.289, 18.565], [1.469, 1.441, 18.565], [6.312, 0.447, 18.564], [3.529, 10.25, 18.594], [6.996, 3.368, 18.532], [4.234, 2.409, 18.549], [7.278, 7.959, 20.925], [4.515, 6.981, 20.912], [1.727, 5.984, 20.93], [0.342, 10.895, 20.966], [5.21, 9.94, 20.944], [2.425, 8.945, 20.939], [1.052, 3.052, 20.956], [5.893, 2.081, 20.936], [3.107, 1.1, 20.983], [6.573, 4.997, 20.943], [3.817, 4.017, 20.944]]}, "structure_relaxed_in_r2scan": {"lattice_angstrom": [[7.62, 0.0, 0.0], [0.0, 10.776, 0.0], [0.749, 3.771, 39.432]], "species": ["Au", "Au", "Au", "Au", "Au", "Au", "Au", "Au", "Au", "Au", "Au", "Au", "Au", "Au", "Au", "Au", "Au", "Au", "Au", "Au", "Au", "Au", "Zn", "Zn", "Zn", "S", "S", "S", "S", "Zn", "S", "S", "S", "S", "Zn", "Zn", "Zn", "Zn", "Zn", "Zn", "Zn", "Zn", "S", "S", "S", "S", "S", "S", "S", "S", "Zn", "Zn", "Zn", "Zn", "S", "S", "S", "S", "Zn", "Zn", "Zn", "Zn", "S", "S", "S", "S", "Zn", "Zn", "Zn", "Zn", "S", "S", "S", "S", "Zn", "Zn", "Zn", "Zn", "S", "S", "S", "S", "Zn", "Zn", "Zn", "Zn", "S", "S", "S", "S", "Zn", "Zn", "Zn", "Zn", "S", "S", "S", "S", "Zn", "Zn", "Zn", "Zn", "S", "S", "S", "S", "Zn", "Zn", "Zn", "Zn", "Zn", "Zn", "Zn", "Zn", "S", "S", "S", "S", "Zn", "S", "S", "S", "S", "Zn", "Zn", "Zn", "Au", "Au", "Au", "Au", "Au", "Au", "Au", "Au", "Au", "Au", "Au", "Au", "Au", "Au", "Au", "Au", "Au", "Au", "Au", "Au", "Au", "Au", "Au", "Au", "Au", "Au", "Au", "Au", "Au", "Au", "Au", "Au", "Au", "Au", "Au", "Au", "Au", "Au", "Au", "Au", "Au", "Au", "Au", "Au"], "cartesian_positions_angstrom": [[2.725, 1.937, -16.257], [3.407, 4.975, -16.234], [7.55, 0.967, -16.202], [0.585, 3.928, -16.215], [6.841, 8.842, -16.144], [5.443, 2.966, -16.199], [4.048, 7.877, -16.143], [1.268, 6.78, -16.169], [6.156, 5.877, -16.159], [4.793, 10.768, -16.158], [2.012, 9.865, -16.071], [2.324, 3.646, -14.039], [0.898, 8.389, -13.913], [7.13, 2.622, -13.866], [5.669, 7.491, -13.799], [5.027, 4.704, -13.826], [3.788, 9.692, -13.793], [6.735, 10.562, -13.734], [4.537, 1.69, -13.72], [2.92, 6.58, -13.657], [1.79, 0.938, -13.638], [0.2, 5.588, -13.588], [1.949, 2.725, -11.533], [1.859, 8.004, -11.49], [5.761, 2.778, -11.491], [7.559, 9.464, -11.413], [3.864, 4.106, -11.394], [0.062, 4.15, -11.395], [3.746, 9.372, -11.335], [5.685, 8.136, -11.274], [5.732, 1.38, -9.597], [1.906, 1.39, -9.595], [1.891, 6.743, -9.53], [5.714, 6.716, -9.475], [0.013, 10.815, -9.533], [3.81, 10.842, -9.544], [3.795, 5.403, -9.503], [0.007, 5.4, -9.462], [5.707, 2.693, -7.655], [1.906, 2.697, -7.648], [1.912, 8.116, -7.642], [5.715, 8.117, -7.61], [3.814, 9.467, -7.635], [0.005, 9.459, -7.626], [3.805, 4.042, -7.607], [7.616, 4.03, -7.592], [5.714, 6.744, -5.717], [5.714, 1.355, -5.728], [1.907, 6.751, -5.731], [1.906, 1.354, -5.727], [0.0, 0.011, -5.712], [0.003, 5.4, -5.708], [3.81, 0.008, -5.713], [3.808, 5.394, -5.713], [0.0, 9.429, -3.81], [0.0, 4.041, -3.81], [3.81, 9.429, -3.81], [3.81, 4.041, -3.81], [1.905, 2.694, -3.81], [1.905, 8.082, -3.81], [5.715, 2.694, -3.81], [5.715, 8.082, -3.81], [1.905, 1.347, -1.905], [1.905, 6.735, -1.905], [5.715, 1.347, -1.905], [5.715, 6.735, -1.905], [3.81, 5.388, -1.905], [3.81, 0.0, -1.905], [7.62, 5.388, -1.905], [7.62, 0.0, -1.905], [3.81, 4.041, 0.0], [3.81, 9.429, 0.0], [0.0, 4.041, 0.0], [0.0, 9.429, 0.0], [5.715, 8.082, 0.0], [5.715, 2.694, 0.0], [1.905, 8.082, 0.0], [1.905, 2.694, 0.0], [5.715, 6.735, 1.905], [5.715, 1.347, 1.905], [1.905, 6.735, 1.905], [1.905, 1.347, 1.905], [0.0, 0.0, 1.905], [0.0, 5.388, 1.905], [3.81, 0.0, 1.905], [3.81, 5.388, 1.905], [0.0, 9.429, 3.81], [0.0, 4.041, 3.81], [3.81, 9.429, 3.81], [3.81, 4.041, 3.81], [1.905, 2.694, 3.81], [1.905, 8.082, 3.81], [5.715, 2.694, 3.81], [5.715, 8.082, 3.81], [1.906, 1.356, 5.731], [1.904, 6.734, 5.725], [5.712, 1.348, 5.716], [5.712, 6.734, 5.726], [3.808, 5.387, 5.718], [3.806, -0.001, 5.718], [-0.001, 5.39, 5.718], [0.002, 0.005, 5.712], [7.614, 9.403, 7.592], [3.804, 9.414, 7.61], [0.002, 4.049, 7.627], [3.811, 4.06, 7.637], [5.712, 2.709, 7.618], [1.903, 8.07, 7.648], [1.91, 2.707, 7.65], [5.705, 8.064, 7.657], [0.0, 10.759, 9.472], [3.794, 10.765, 9.514], [3.806, 5.431, 9.549], [7.628, 5.396, 9.538], [5.71, 1.303, 9.484], [1.888, 1.325, 9.537], [1.9, 6.748, 9.588], [5.729, 6.738, 9.593], [5.69, 2.721, 11.289], [3.751, 3.95, 11.336], [0.043, 9.494, 11.396], [3.847, 9.442, 11.392], [7.569, 4.035, 11.418], [5.748, 8.127, 11.489], [1.868, 2.592, 11.492], [1.928, 8.071, 11.525], [0.137, 0.133, 13.634], [1.757, 6.239, 13.628], [2.867, 1.113, 13.684], [4.484, 6.979, 13.696], [6.645, 5.098, 13.734], [3.716, 4.161, 13.818], [5.634, 1.997, 13.8], [4.94, 9.977, 13.856], [7.091, 7.912, 13.848], [0.857, 2.948, 13.916], [2.228, 8.955, 14.037], [6.723, 9.621, 16.141], [5.379, 3.74, 16.115], [3.25, 5.686, 16.155], [0.532, 4.708, 16.136], [6.015, 6.612, 16.182], [2.616, 2.784, 16.177], [7.372, 1.716, 16.192], [1.853, 10.614, 16.218], [4.592, 0.766, 16.204], [3.964, 8.598, 16.258], [1.138, 7.614, 16.268], [0.056, 6.301, 18.552], [4.923, 5.34, 18.539], [2.143, 4.375, 18.555], [0.763, 9.303, 18.565], [5.636, 8.302, 18.531], [2.843, 7.287, 18.553], [1.474, 1.456, 18.541], [6.312, 0.462, 18.55], [3.535, 10.274, 18.591], [7.0, 3.394, 18.519], [4.242, 2.422, 18.526], [7.291, 7.987, 20.876], [4.541, 7.015, 20.865], [1.745, 6.022, 20.89], [0.369, 10.941, 20.93], [5.234, 9.982, 20.893], [2.448, 8.957, 20.877], [1.063, 3.068, 20.903], [5.917, 2.106, 20.893], [3.128, 1.144, 20.958], [6.584, 5.027, 20.91], [3.824, 4.029, 20.891]]}}, {"contact_face": "(111)", "contact_strains_percent": [6.7, -2.0], "area_angstrom2": 61.6, "formula": "Au48S39Zn39", "electron_barrier_eV": 1.6, "hole_barrier_eV": 1.76, "interface_energy_J_per_m2": 0.98, "k_mesh": [6, 2, 1], "largest_force_eV_per_angstrom": 0.061, "relaxation_settled": true, "thickest_mixed_layer_angstrom": 0.0, "contact_atoms": 48, "contact_atoms_over_3.6_angstrom_from_the_semiconductors": 32, "structure_from_the_learned_potential": {"lattice_angstrom": [[0.0, 5.388, 0.0], [-11.43, 0.0, 0.0], [3.812, -2.149, 39.252]], "species": ["Au", "Au", "Au", "Au", "Au", "Au", "Au", "Au", "Au", "Au", "Au", "Au", "Au", "Au", "Au", "Au", "Zn", "S", "S", "Zn", "Zn", "S", "S", "S", "S", "Zn", "Zn", "Zn", "Zn", "Zn", "Zn", "S", "S", "S", "S", "S", "S", "Zn", "Zn", "Zn", "S", "S", "S", "Zn", "Zn", "Zn", "S", "S", "S", "Zn", "Zn", "Zn", "S", "S", "S", "Zn", "Zn", "Zn", "S", "S", "S", "Zn", "Zn", "Zn", "S", "S", "S", "Zn", "Zn", "Zn", "S", "S", "S", "Zn", "Zn", "Zn", "S", "S", "S", "Zn", "Zn", "Zn", "Zn", "Zn", "Zn", "S", "S", "S", "Zn", "Zn", "S", "S", "S", "Zn", "Au", "Au", "Au", "Au", "Au", "Au", "Au", "Au", "Au", "Au", "Au", "Au", "Au", "Au", "Au", "Au", "Au", "Au", "Au", "Au", "Au", "Au", "Au", "Au", "Au", "Au", "Au", "Au", "Au", "Au", "Au", "Au"], "cartesian_positions_angstrom": [[-7.185, 0.155, -16.206], [-4.277, 0.151, -16.202], [-5.731, 2.813, -16.208], [-2.872, 2.872, -16.127], [-8.59, 2.876, -16.128], [-0.016, 2.862, -16.097], [-10.024, 5.508, -16.08], [-1.439, 5.504, -16.077], [-5.734, 4.561, -13.975], [-9.956, 1.919, -13.788], [-1.508, 1.919, -13.787], [-4.359, 1.836, -13.798], [-7.113, 1.843, -13.8], [-2.905, 4.712, -13.765], [-8.562, 4.717, -13.767], [-0.018, 4.765, -13.732], [-5.72, 2.701, -11.606], [-7.645, 4.089, -11.437], [-3.79, 4.085, -11.434], [-9.514, 2.728, -11.338], [-1.92, 2.726, -11.329], [-0.004, 4.035, -11.367], [-5.717, 1.394, -9.62], [-9.522, 1.331, -9.509], [-1.91, 1.329, -9.505], [-3.837, 5.42, -9.523], [-7.596, 5.42, -9.524], [0.0, 5.404, -9.483], [-5.716, 2.697, -7.662], [-9.514, 2.707, -7.612], [-1.916, 2.708, -7.61], [-7.611, 4.055, -7.634], [-3.82, 4.055, -7.634], [-0.0, 4.037, -7.606], [-1.91, 1.35, -5.714], [-9.52, 1.35, -5.715], [-5.715, 1.361, -5.737], [-11.43, 0.009, -5.708], [-7.612, 0.003, -5.717], [-3.818, 0.003, -5.717], [-11.43, 4.041, -3.81], [-7.62, 4.041, -3.81], [-3.81, 4.041, -3.81], [-9.525, 2.694, -3.81], [-5.715, 2.694, -3.81], [-1.905, 2.694, -3.81], [-9.525, 1.347, -1.905], [-5.715, 1.347, -1.905], [-1.905, 1.347, -1.905], [-7.62, 0.0, -1.905], [-3.81, 0.0, -1.905], [-11.43, 0.0, -1.905], [-7.62, 4.041, 0.0], [-3.81, 4.041, 0.0], [-11.43, 4.041, 0.0], [-5.715, 2.694, 0.0], [-1.905, 2.694, 0.0], [-9.525, 2.694, 0.0], [-5.715, 1.347, 1.905], [-1.905, 1.347, 1.905], [-9.525, 1.347, 1.905], [-3.81, 0.0, 1.905], [-11.43, 0.0, 1.905], [-7.62, 0.0, 1.905], [-3.81, 4.041, 3.81], [-11.43, 4.041, 3.81], [-7.62, 4.041, 3.81], [-1.905, 2.694, 3.81], [-9.525, 2.694, 3.81], [-5.715, 2.694, 3.81], [-1.905, 1.358, 5.734], [-9.528, 1.348, 5.712], [-5.711, 1.348, 5.712], [-11.437, 0.002, 5.718], [-7.619, 0.006, 5.713], [-3.802, 0.001, 5.719], [-7.62, 4.032, 7.609], [-0.009, 4.048, 7.63], [-3.801, 4.048, 7.63], [-9.534, 2.701, 7.612], [-5.705, 2.7, 7.613], [-1.905, 2.691, 7.663], [-7.618, 5.389, 9.496], [-0.023, 5.412, 9.52], [-3.785, 5.412, 9.521], [-9.524, 1.321, 9.506], [-5.713, 1.322, 9.508], [-1.905, 1.38, 9.613], [-9.535, 2.723, 11.326], [-5.703, 2.723, 11.33], [-7.62, 4.031, 11.388], [-3.826, 4.072, 11.424], [-11.412, 4.072, 11.423], [-1.906, 2.67, 11.606], [-7.631, 4.842, 13.737], [-10.519, 4.609, 13.774], [-3.297, 1.719, 13.758], [-0.539, 1.735, 13.762], [-4.746, 4.587, 13.776], [-6.118, 1.896, 13.777], [-9.142, 1.906, 13.779], [-1.918, 4.463, 13.949], [-9.05, 3.669, 16.065], [-6.212, 3.662, 16.067], [-7.63, 0.944, 16.101], [-10.488, 0.862, 16.131], [-4.772, 0.854, 16.132], [-0.462, 3.519, 16.167], [-3.371, 3.51, 16.169], [-1.916, 0.843, 16.196], [-6.217, 5.316, 18.476], [-4.802, 2.602, 18.436], [-9.046, 5.318, 18.475], [-7.632, 2.649, 18.402], [-0.471, 5.277, 18.478], [-10.461, 2.606, 18.434], [-3.361, 5.274, 18.478], [-1.916, 2.582, 18.464], [-7.634, 4.335, 20.836], [-6.218, 1.662, 20.778], [-10.462, 4.34, 20.802], [-9.047, 1.661, 20.778], [-1.917, 4.32, 20.764], [-0.471, 1.634, 20.76], [-4.804, 4.342, 20.8], [-3.363, 1.635, 20.759]]}, "structure_relaxed_in_r2scan": {"lattice_angstrom": [[0.0, 5.388, 0.0], [-11.43, 0.0, 0.0], [3.812, -2.155, 39.13]], "species": ["Au", "Au", "Au", "Au", "Au", "Au", "Au", "Au", "Au", "Au", "Au", "Au", "Au", "Au", "Au", "Au", "Zn", "S", "S", "Zn", "Zn", "S", "S", "S", "S", "Zn", "Zn", "Zn", "Zn", "Zn", "Zn", "S", "S", "S", "S", "S", "S", "Zn", "Zn", "Zn", "S", "S", "S", "Zn", "Zn", "Zn", "S", "S", "S", "Zn", "Zn", "Zn", "S", "S", "S", "Zn", "Zn", "Zn", "S", "S", "S", "Zn", "Zn", "Zn", "S", "S", "S", "Zn", "Zn", "Zn", "S", "S", "S", "Zn", "Zn", "Zn", "S", "S", "S", "Zn", "Zn", "Zn", "Zn", "Zn", "Zn", "S", "S", "S", "Zn", "Zn", "S", "S", "S", "Zn", "Au", "Au", "Au", "Au", "Au", "Au", "Au", "Au", "Au", "Au", "Au", "Au", "Au", "Au", "Au", "Au", "Au", "Au", "Au", "Au", "Au", "Au", "Au", "Au", "Au", "Au", "Au", "Au", "Au", "Au", "Au", "Au"], "cartesian_positions_angstrom": [[-7.186, 0.14, -16.177], [-4.272, 0.138, -16.176], [-5.73, 2.762, -16.2], [-2.875, 2.876, -16.105], [-8.584, 2.879, -16.105], [-0.015, 2.866, -16.063], [-10.021, 5.514, -16.054], [-1.438, 5.512, -16.052], [-5.73, 4.469, -13.999], [-9.932, 1.927, -13.789], [-1.525, 1.926, -13.788], [-4.359, 1.801, -13.789], [-7.103, 1.803, -13.788], [-2.905, 4.676, -13.747], [-8.554, 4.676, -13.748], [-0.014, 4.792, -13.714], [-5.721, 2.736, -11.624], [-7.649, 4.084, -11.396], [-3.787, 4.079, -11.395], [-9.513, 2.742, -11.346], [-1.921, 2.741, -11.341], [-0.003, 4.034, -11.357], [-5.717, 1.4, -9.63], [-9.525, 1.338, -9.516], [-1.909, 1.336, -9.513], [-3.838, 5.428, -9.522], [-7.596, 5.428, -9.52], [-0.001, 5.407, -9.496], [-5.716, 2.696, -7.678], [-9.517, 2.711, -7.621], [-1.915, 2.711, -7.62], [-7.612, 4.055, -7.627], [-3.82, 4.055, -7.627], [-0.001, 4.042, -7.605], [-1.91, 1.351, -5.718], [-9.52, 1.352, -5.718], [-5.716, 1.363, -5.74], [-11.43, 0.01, -5.71], [-7.612, 0.003, -5.717], [-3.82, 0.003, -5.717], [-11.43, 4.041, -3.81], [-7.62, 4.041, -3.81], [-3.81, 4.041, -3.81], [-9.525, 2.694, -3.81], [-5.715, 2.694, -3.81], [-1.905, 2.694, -3.81], [-9.525, 1.347, -1.905], [-5.715, 1.347, -1.905], [-1.905, 1.347, -1.905], [-7.62, 0.0, -1.905], [-3.81, 0.0, -1.905], [-11.43, 0.0, -1.905], [-7.62, 4.041, 0.0], [-3.81, 4.041, 0.0], [-11.43, 4.041, 0.0], [-5.715, 2.694, 0.0], [-1.905, 2.694, 0.0], [-9.525, 2.694, 0.0], [-5.715, 1.347, 1.905], [-1.905, 1.347, 1.905], [-9.525, 1.347, 1.905], [-3.81, 0.0, 1.905], [-11.43, 0.0, 1.905], [-7.62, 0.0, 1.905], [-3.81, 4.041, 3.81], [-11.43, 4.041, 3.81], [-7.62, 4.041, 3.81], [-1.905, 2.694, 3.81], [-9.525, 2.694, 3.81], [-5.715, 2.694, 3.81], [-1.905, 1.357, 5.738], [-9.528, 1.347, 5.72], [-5.712, 1.347, 5.72], [-11.437, -0.002, 5.722], [-7.62, 0.002, 5.719], [-3.803, -0.002, 5.722], [-7.62, 4.032, 7.617], [-0.007, 4.044, 7.63], [-3.804, 4.044, 7.63], [-9.532, 2.697, 7.63], [-5.709, 2.697, 7.63], [-1.906, 2.688, 7.676], [-7.62, 5.38, 9.524], [-0.026, 5.408, 9.532], [-3.786, 5.409, 9.531], [-9.525, 1.32, 9.526], [-5.716, 1.32, 9.527], [-1.906, 1.379, 9.621], [-9.539, 2.72, 11.359], [-5.704, 2.72, 11.361], [-7.622, 4.022, 11.404], [-3.829, 4.051, 11.402], [-11.414, 4.05, 11.402], [-1.908, 2.692, 11.625], [-7.63, 4.894, 13.744], [-10.515, 4.614, 13.77], [-3.29, 1.733, 13.769], [-0.542, 1.74, 13.772], [-4.746, 4.603, 13.772], [-6.094, 1.905, 13.806], [-9.163, 1.911, 13.808], [-1.915, 4.528, 13.981], [-9.044, 3.675, 16.053], [-6.218, 3.669, 16.054], [-7.63, 0.981, 16.116], [-10.494, 0.851, 16.14], [-4.766, 0.845, 16.139], [-0.452, 3.499, 16.142], [-3.379, 3.494, 16.142], [-1.916, 0.856, 16.2], [-6.22, 5.323, 18.448], [-4.802, 2.598, 18.413], [-9.042, 5.324, 18.449], [-7.631, 2.669, 18.385], [-0.469, 5.26, 18.439], [-10.46, 2.601, 18.413], [-3.363, 5.258, 18.438], [-1.916, 2.579, 18.433], [-7.632, 4.346, 20.778], [-6.219, 1.669, 20.719], [-10.458, 4.342, 20.73], [-9.045, 1.67, 20.719], [-1.917, 4.288, 20.683], [-0.472, 1.616, 20.69], [-4.806, 4.343, 20.729], [-3.362, 1.616, 20.69]]}}, {"contact_face": "(100)", "contact_strains_percent": [6.7, 0.6], "area_angstrom2": 82.1, "formula": "Au63S52Zn52", "electron_barrier_eV": 1.54, "hole_barrier_eV": 1.82, "interface_energy_J_per_m2": 1.06, "k_mesh": [4, 4, 1], "largest_force_eV_per_angstrom": 0.072, "relaxation_settled": true, "thickest_mixed_layer_angstrom": 0.0, "contact_atoms": 63, "contact_atoms_over_3.6_angstrom_from_the_semiconductors": 45, "structure_from_the_learned_potential": {"lattice_angstrom": [[7.62, 5.388, 0.0], [-7.62, 5.388, 0.0], [2.499, 3.543, 39.201]], "species": ["Au", "Au", "Au", "Au", "Au", "Au", "Au", "Au", "Au", "Au", "Au", "Au", "Au", "Au", "Au", "Au", "Au", "Au", "Zn", "S", "S", "Zn", "Zn", "S", "S", "Zn", "S", "S", "S", "S", "Zn", "Zn", "Zn", "Zn", "Zn", "Zn", "Zn", "Zn", "S", "S", "S", "S", "S", "S", "S", "S", "Zn", "Zn", "Zn", "Zn", "S", "S", "S", "S", "Zn", "Zn", "Zn", "Zn", "S", "S", "S", "S", "Zn", "Zn", "Zn", "Zn", "S", "S", "S", "S", "Zn", "Zn", "Zn", "Zn", "S", "S", "S", "S", "Zn", "Zn", "Zn", "Zn", "S", "S", "S", "S", "Zn", "Zn", "Zn", "Zn", "S", "S", "S", "S", "Zn", "Zn", "Zn", "Zn", "S", "S", "S", "S", "Zn", "Zn", "Zn", "Zn", "Zn", "Zn", "Zn", "Zn", "S", "S", "S", "S", "Zn", "S", "S", "Zn", "Zn", "S", "S", "Zn", "Au", "Au", "Au", "Au", "Au", "Au", "Au", "Au", "Au", "Au", "Au", "Au", "Au", "Au", "Au", "Au", "Au", "Au", "Au", "Au", "Au", "Au", "Au", "Au", "Au", "Au", "Au", "Au", "Au", "Au", "Au", "Au", "Au", "Au", "Au", "Au", "Au", "Au", "Au", "Au", "Au", "Au", "Au", "Au", "Au"], "cartesian_positions_angstrom": [[-4.3, 6.533, -15.791], [6.706, 5.955, -15.79], [-2.61, 9.069, -15.7], [0.725, 3.076, -15.682], [-0.099, 7.209, -15.634], [2.443, 5.352, -15.621], [1.587, 9.618, -15.64], [4.135, 7.772, -15.59], [-1.81, 4.762, -15.588], [2.918, 3.113, -13.898], [-1.329, 2.474, -13.84], [2.042, 7.46, -13.77], [-2.21, 6.993, -13.72], [-0.65, 9.493, -13.73], [-4.074, 4.846, -13.65], [1.112, 1.023, -13.629], [0.16, 5.384, -13.569], [4.404, 5.854, -13.421], [1.855, 2.691, -11.562], [3.824, 4.206, -11.519], [-0.004, 4.106, -11.468], [-1.95, 8.177, -11.402], [-1.905, 2.716, -11.358], [-3.806, 4.02, -11.382], [0.03, 9.406, -11.363], [1.917, 8.099, -11.277], [-5.702, 6.789, -9.614], [-1.923, 6.749, -9.566], [5.716, 6.729, -9.521], [1.893, 6.695, -9.474], [-0.031, 5.392, -9.528], [-3.823, 5.422, -9.519], [3.805, 5.388, -9.508], [0.022, 10.828, -9.515], [-1.894, 8.087, -7.636], [1.902, 2.706, -7.652], [-1.914, 2.707, -7.61], [1.902, 8.095, -7.595], [-0.01, 4.045, -7.629], [-3.818, 4.058, -7.628], [0.006, 9.449, -7.634], [3.816, 4.035, -7.625], [1.904, 6.733, -5.709], [-1.904, 6.743, -5.726], [-1.907, 1.35, -5.717], [1.903, 1.361, -5.737], [-3.812, 5.397, -5.712], [0.003, 0.005, -5.713], [-0.004, 5.388, -5.715], [3.811, 5.386, -5.715], [-3.81, 4.041, -3.81], [0.0, 9.429, -3.81], [0.0, 4.041, -3.81], [3.81, 4.041, -3.81], [-1.905, 8.082, -3.81], [1.905, 2.694, -3.81], [1.905, 8.082, -3.81], [-1.905, 2.694, -3.81], [-1.905, 6.735, -1.905], [1.905, 1.347, -1.905], [1.905, 6.735, -1.905], [-1.905, 1.347, -1.905], [0.0, 0.0, -1.905], [3.81, 5.388, -1.905], [-3.81, 5.388, -1.905], [0.0, 5.388, -1.905], [0.0, 9.429, 0.0], [3.81, 4.041, 0.0], [-3.81, 4.041, 0.0], [0.0, 4.041, 0.0], [1.905, 2.694, 0.0], [-1.905, 2.694, 0.0], [-1.905, 8.082, 0.0], [1.905, 8.082, 0.0], [1.905, 1.347, 1.905], [-1.905, 1.347, 1.905], [-1.905, 6.735, 1.905], [1.905, 6.735, 1.905], [3.81, 5.388, 1.905], [0.0, 5.388, 1.905], [-7.62, 5.388, 1.905], [-3.81, 5.388, 1.905], [3.81, 4.041, 3.81], [0.0, 4.041, 3.81], [0.0, 9.429, 3.81], [-3.81, 4.041, 3.81], [-1.905, 2.694, 3.81], [1.905, 8.082, 3.81], [1.905, 2.694, 3.81], [-1.905, 8.082, 3.81], [-1.905, 1.352, 5.724], [1.902, 6.746, 5.734], [1.904, 1.342, 5.706], [-1.908, 6.734, 5.714], [0.002, 5.391, 5.714], [-3.81, 5.384, 5.717], [3.807, 5.395, 5.714], [-0.005, -0.002, 5.716], [-3.805, 4.03, 7.624], [0.004, 4.052, 7.63], [3.801, 4.053, 7.628], [-0.012, 9.428, 7.627], [1.902, 2.7, 7.596], [-1.917, 8.089, 7.609], [1.9, 8.089, 7.651], [-1.897, 2.693, 7.637], [0.018, 5.428, 9.513], [-3.818, 5.374, 9.516], [3.797, 5.416, 9.52], [-0.03, 10.776, 9.526], [-5.726, 6.688, 9.473], [-1.907, 6.716, 9.515], [5.697, 6.743, 9.565], [1.914, 6.776, 9.606], [1.92, 2.708, 11.274], [0.029, 4.009, 11.363], [3.818, 4.007, 11.377], [-1.893, 8.105, 11.337], [-1.952, 2.776, 11.408], [0.002, 9.48, 11.459], [-3.809, 4.18, 11.518], [1.847, 8.045, 11.563], [-3.267, 5.807, 13.432], [0.111, 10.725, 13.576], [1.064, 6.365, 13.615], [3.494, 4.787, 13.652], [-0.678, 4.021, 13.728], [5.362, 6.939, 13.704], [1.985, 2.04, 13.76], [-1.375, 7.822, 13.826], [2.886, 8.441, 13.901], [5.76, 4.717, 15.589], [-3.533, 7.727, 15.581], [-5.227, 5.307, 15.609], [1.544, 4.183, 15.649], [-0.146, 1.77, 15.644], [0.681, 8.413, 15.669], [-2.646, 3.62, 15.697], [-0.957, 5.901, 15.767], [3.281, 6.474, 15.796], [3.709, 4.389, 17.629], [5.415, 6.818, 17.663], [-0.518, 3.81, 17.651], [-1.407, 8.043, 17.611], [0.28, 10.45, 17.615], [2.007, 2.038, 17.596], [1.136, 6.248, 17.684], [2.844, 8.635, 17.614], [-3.132, 5.661, 17.634], [5.828, 4.722, 19.618], [-0.095, 1.742, 19.604], [1.579, 4.13, 19.606], [0.72, 8.339, 19.588], [-5.195, 5.332, 19.595], [-3.491, 7.721, 19.595], [3.269, 6.547, 19.589], [-2.678, 3.548, 19.595], [-0.99, 5.94, 19.594], [0.338, 10.415, 21.555], [2.034, 2.011, 21.558], [3.69, 4.459, 21.51], [2.818, 8.654, 21.577], [-3.078, 5.629, 21.606], [-1.371, 7.981, 21.586], [5.392, 6.841, 21.567], [-0.59, 3.868, 21.54], [1.132, 6.25, 21.568]]}, "structure_relaxed_in_r2scan": {"lattice_angstrom": [[7.62, 5.388, 0.0], [-7.62, 5.388, 0.0], [2.516, 3.541, 39.161]], "species": ["Au", "Au", "Au", "Au", "Au", "Au", "Au", "Au", "Au", "Au", "Au", "Au", "Au", "Au", "Au", "Au", "Au", "Au", "Zn", "S", "S", "Zn", "Zn", "S", "S", "Zn", "S", "S", "S", "S", "Zn", "Zn", "Zn", "Zn", "Zn", "Zn", "Zn", "Zn", "S", "S", "S", "S", "S", "S", "S", "S", "Zn", "Zn", "Zn", "Zn", "S", "S", "S", "S", "Zn", "Zn", "Zn", "Zn", "S", "S", "S", "S", "Zn", "Zn", "Zn", "Zn", "S", "S", "S", "S", "Zn", "Zn", "Zn", "Zn", "S", "S", "S", "S", "Zn", "Zn", "Zn", "Zn", "S", "S", "S", "S", "Zn", "Zn", "Zn", "Zn", "S", "S", "S", "S", "Zn", "Zn", "Zn", "Zn", "S", "S", "S", "S", "Zn", "Zn", "Zn", "Zn", "Zn", "Zn", "Zn", "Zn", "S", "S", "S", "S", "Zn", "S", "S", "Zn", "Zn", "S", "S", "Zn", "Au", "Au", "Au", "Au", "Au", "Au", "Au", "Au", "Au", "Au", "Au", "Au", "Au", "Au", "Au", "Au", "Au", "Au", "Au", "Au", "Au", "Au", "Au", "Au", "Au", "Au", "Au", "Au", "Au", "Au", "Au", "Au", "Au", "Au", "Au", "Au", "Au", "Au", "Au", "Au", "Au", "Au", "Au", "Au", "Au"], "cartesian_positions_angstrom": [[-4.289, 6.497, -15.813], [6.753, 5.942, -15.863], [-2.591, 9.077, -15.702], [0.715, 3.084, -15.658], [-0.096, 7.19, -15.63], [2.478, 5.316, -15.593], [1.608, 9.588, -15.6], [4.123, 7.748, -15.586], [-1.804, 4.728, -15.538], [2.967, 3.075, -13.914], [-1.317, 2.387, -13.85], [2.035, 7.412, -13.749], [-2.176, 7.041, -13.7], [-0.649, 9.6, -13.725], [-4.041, 4.909, -13.619], [1.14, 1.031, -13.594], [0.123, 5.397, -13.532], [4.396, 5.889, -13.317], [1.849, 2.7, -11.569], [3.818, 4.176, -11.476], [-0.011, 4.094, -11.445], [-1.96, 8.162, -11.375], [-1.933, 2.689, -11.41], [-3.822, 4.021, -11.371], [0.011, 9.37, -11.346], [1.915, 8.08, -11.296], [-5.711, 6.787, -9.604], [-1.929, 6.736, -9.543], [5.714, 6.741, -9.523], [1.891, 6.699, -9.47], [-0.028, 5.385, -9.532], [-3.835, 5.415, -9.527], [3.806, 5.393, -9.5], [0.011, 10.822, -9.536], [-1.894, 8.088, -7.636], [1.898, 2.703, -7.657], [-1.916, 2.708, -7.62], [1.897, 8.097, -7.603], [-0.01, 4.044, -7.618], [-3.821, 4.056, -7.619], [0.002, 9.451, -7.627], [3.814, 4.035, -7.613], [1.903, 6.736, -5.709], [-1.903, 6.742, -5.722], [-1.909, 1.352, -5.717], [1.903, 1.36, -5.734], [-3.813, 5.398, -5.714], [0.001, 0.007, -5.715], [-0.003, 5.389, -5.715], [3.809, 5.388, -5.715], [-3.81, 4.041, -3.81], [0.0, 9.429, -3.81], [0.0, 4.041, -3.81], [3.81, 4.041, -3.81], [-1.905, 8.082, -3.81], [1.905, 2.694, -3.81], [1.905, 8.082, -3.81], [-1.905, 2.694, -3.81], [-1.905, 6.735, -1.905], [1.905, 1.347, -1.905], [1.905, 6.735, -1.905], [-1.905, 1.347, -1.905], [0.0, 0.0, -1.905], [3.81, 5.388, -1.905], [-3.81, 5.388, -1.905], [0.0, 5.388, -1.905], [0.0, 9.429, 0.0], [3.81, 4.041, 0.0], [-3.81, 4.041, 0.0], [0.0, 4.041, 0.0], [1.905, 2.694, 0.0], [-1.905, 2.694, 0.0], [-1.905, 8.082, 0.0], [1.905, 8.082, 0.0], [1.905, 1.347, 1.905], [-1.905, 1.347, 1.905], [-1.905, 6.735, 1.905], [1.905, 6.735, 1.905], [3.81, 5.388, 1.905], [0.0, 5.388, 1.905], [-7.62, 5.388, 1.905], [-3.81, 5.388, 1.905], [3.81, 4.041, 3.81], [0.0, 4.041, 3.81], [0.0, 9.429, 3.81], [-3.81, 4.041, 3.81], [-1.905, 2.694, 3.81], [1.905, 8.082, 3.81], [1.905, 2.694, 3.81], [-1.905, 8.082, 3.81], [-1.905, 1.358, 5.726], [1.901, 6.752, 5.736], [1.902, 1.35, 5.711], [-1.911, 6.742, 5.719], [-0.001, 5.397, 5.714], [-3.812, 5.39, 5.716], [3.805, 5.4, 5.714], [-0.005, 0.003, 5.717], [-3.81, 4.041, 7.616], [-0.001, 4.067, 7.625], [3.795, 4.064, 7.623], [-0.016, 9.439, 7.624], [1.895, 2.713, 7.606], [-1.921, 8.1, 7.622], [1.894, 8.098, 7.66], [-1.899, 2.704, 7.643], [-0.003, 5.442, 9.529], [-3.827, 5.395, 9.51], [3.778, 5.431, 9.529], [-0.04, 10.789, 9.536], [-5.737, 6.709, 9.476], [-1.918, 6.748, 9.528], [5.682, 6.753, 9.556], [1.894, 6.794, 9.607], [1.895, 2.715, 11.292], [-0.011, 4.0, 11.341], [3.782, 4.035, 11.37], [-1.939, 8.111, 11.395], [-1.982, 2.774, 11.414], [-0.028, 9.503, 11.454], [-3.834, 4.179, 11.478], [1.811, 8.073, 11.583], [-3.33, 5.863, 13.334], [0.088, 10.76, 13.566], [1.068, 6.368, 13.585], [3.494, 4.806, 13.662], [-0.684, 4.079, 13.735], [5.382, 6.978, 13.701], [1.965, 2.064, 13.763], [-1.378, 7.729, 13.839], [2.915, 8.391, 13.921], [5.761, 4.691, 15.557], [-3.525, 7.698, 15.596], [-5.21, 5.284, 15.566], [1.54, 4.175, 15.65], [-0.127, 1.756, 15.679], [0.669, 8.412, 15.647], [-2.644, 3.609, 15.707], [-0.911, 5.879, 15.841], [3.332, 6.447, 15.84], [3.718, 4.36, 17.643], [5.444, 6.777, 17.691], [-0.517, 3.775, 17.67], [-1.39, 8.039, 17.61], [0.292, 10.441, 17.614], [2.029, 2.009, 17.599], [1.181, 6.226, 17.7], [2.841, 8.629, 17.592], [-3.126, 5.658, 17.63], [5.852, 4.687, 19.62], [-0.07, 1.728, 19.609], [1.59, 4.098, 19.608], [0.732, 8.332, 19.567], [-5.178, 5.3, 19.576], [-3.468, 7.708, 19.594], [3.288, 6.548, 19.578], [-2.682, 3.539, 19.572], [-0.973, 5.922, 19.565], [0.355, 10.396, 21.54], [2.081, 1.96, 21.523], [3.726, 4.464, 21.473], [2.836, 8.636, 21.557], [-3.073, 5.607, 21.591], [-1.332, 7.927, 21.565], [5.414, 6.828, 21.541], [-0.589, 3.867, 21.506], [1.141, 6.25, 21.531]]}}, {"contact_face": "(100)", "contact_strains_percent": [3.3, -2.6], "area_angstrom2": 102.6, "formula": "Au84S65Zn65", "electron_barrier_eV": 1.62, "hole_barrier_eV": 1.74, "interface_energy_J_per_m2": 1.08, "k_mesh": [4, 2, 1], "largest_force_eV_per_angstrom": 0.047, "relaxation_settled": true, "thickest_mixed_layer_angstrom": 0.0, "contact_atoms": 84, "contact_atoms_over_3.6_angstrom_from_the_semiconductors": 60, "structure_from_the_learned_potential": {"lattice_angstrom": [[-7.62, 5.388, 0.0], [-3.81, -10.776, 0.0], [-0.003, -1.796, 39.906]], "species": ["Au", "Au", "Au", "Au", "Au", "Au", "Au", "Au", "Au", "Au", "Au", "Au", "Au", "Au", "Au", "Au", "Au", "Au", "Au", "Au", "Au", "Au", "Au", "Au", "Zn", "S", "Zn", "Zn", "S", "S", "Zn", "Zn", "S", "S", "S", "S", "S", "S", "S", "Zn", "Zn", "Zn", "Zn", "Zn", "Zn", "Zn", "Zn", "Zn", "Zn", "S", "S", "S", "S", "S", "S", "S", "S", "S", "S", "Zn", "Zn", "Zn", "Zn", "Zn", "S", "S", "S", "S", "S", "Zn", "Zn", "Zn", "Zn", "Zn", "S", "S", "S", "S", "S", "Zn", "Zn", "Zn", "Zn", "Zn", "S", "S", "S", "S", "S", "Zn", "Zn", "Zn", "Zn", "Zn", "S", "S", "S", "S", "S", "Zn", "Zn", "Zn", "Zn", "Zn", "S", "S", "S", "S", "S", "Zn", "Zn", "Zn", "Zn", "Zn", "S", "S", "S", "S", "S", "Zn", "Zn", "Zn", "Zn", "Zn", "S", "S", "S", "S", "S", "Zn", "Zn", "Zn", "Zn", "Zn", "Zn", "Zn", "Zn", "Zn", "Zn", "S", "S", "S", "S", "S", "S", "S", "Zn", "Zn", "S", "S", "Zn", "Zn", "S", "Zn", "Au", "Au", "Au", "Au", "Au", "Au", "Au", "Au", "Au", "Au", "Au", "Au", "Au", "Au", "Au", "Au", "Au", "Au", "Au", "Au", "Au", "Au", "Au", "Au", "Au", "Au", "Au", "Au", "Au", "Au", "Au", "Au", "Au", "Au", "Au", "Au", "Au", "Au", "Au", "Au", "Au", "Au", "Au", "Au", "Au", "Au", "Au", "Au", "Au", "Au", "Au", "Au", "Au", "Au", "Au", "Au", "Au", "Au", "Au", "Au"], "cartesian_positions_angstrom": [[-8.274, 0.42, -15.989], [-3.52, -4.166, -15.899], [-10.292, -4.926, -15.842], [-7.378, -5.817, -15.796], [-7.368, 3.13, -15.848], [-4.493, 2.119, -15.791], [-4.587, -6.749, -15.763], [-2.607, -1.419, -15.759], [-9.404, -2.158, -15.766], [-1.694, 1.245, -15.718], [-6.566, -3.093, -15.688], [-5.498, -0.548, -15.684], [-9.258, -6.738, -13.906], [-4.374, -2.568, -13.857], [-6.418, -7.712, -13.79], [-1.516, -3.356, -13.812], [-8.66, -3.953, -13.681], [-6.346, 1.39, -13.674], [-3.697, -8.574, -13.666], [-0.756, -0.476, -13.682], [-8.052, -0.823, -13.632], [-3.645, 0.389, -13.583], [-6.061, -4.719, -13.42], [-3.358, -5.431, -13.441], [-5.705, -2.786, -11.547], [-3.868, -1.19, -11.521], [-9.522, -2.807, -11.493], [-5.761, 2.747, -11.487], [-7.6, -6.715, -11.443], [-7.674, 4.129, -11.419], [-1.983, -2.544, -11.358], [-5.631, -7.956, -11.297], [-3.696, -6.68, -11.337], [-7.601, -1.455, -11.358], [-5.747, 1.387, -9.586], [-1.902, -4.002, -9.556], [-5.684, -4.04, -9.562], [-1.91, 1.354, -9.534], [-9.515, -4.077, -9.539], [-7.628, 0.02, -9.552], [-7.591, -5.387, -9.521], [-3.853, 0.052, -9.528], [-7.625, 5.413, -9.488], [-3.779, -5.348, -9.431], [-9.507, -2.698, -7.641], [-5.72, -2.678, -7.649], [-5.716, 2.704, -7.638], [-5.717, -8.077, -7.609], [-1.906, -2.673, -7.624], [-3.816, -1.326, -7.648], [-7.622, -1.325, -7.639], [-7.614, -6.733, -7.621], [-7.62, 4.049, -7.611], [-3.799, -6.748, -7.594], [-5.715, -4.024, -5.734], [-5.716, 1.354, -5.729], [-1.909, -4.03, -5.724], [-5.714, -9.431, -5.713], [-9.516, -4.032, -5.722], [-3.814, 0.001, -5.718], [-7.615, -5.383, -5.713], [0.009, 0.009, -5.706], [-3.813, -5.378, -5.703], [-7.622, 0.004, -5.718], [-3.81, -1.347, -3.81], [-7.62, -6.735, -3.81], [-7.62, 4.041, -3.81], [-3.81, -6.735, -3.81], [-7.62, -1.347, -3.81], [-5.715, -8.082, -3.81], [-5.715, -2.694, -3.81], [-9.525, -2.694, -3.81], [-1.905, -2.694, -3.81], [-5.715, 2.694, -3.81], [-5.715, -9.429, -1.905], [-5.715, -4.041, -1.905], [-9.525, -4.041, -1.905], [-1.905, -4.041, -1.905], [-5.715, 1.347, -1.905], [-3.81, -5.388, -1.905], [-3.81, 0.0, -1.905], [-7.62, 0.0, -1.905], [-3.81, -10.776, -1.905], [-7.62, -5.388, -1.905], [-3.81, -6.735, 0.0], [-3.81, -1.347, 0.0], [-7.62, -1.347, 0.0], [-7.62, 4.041, 0.0], [-7.62, -6.735, 0.0], [-1.905, -2.694, 0.0], [-5.715, -8.082, 0.0], [-5.715, 2.694, 0.0], [-9.525, -2.694, 0.0], [-5.715, -2.694, 0.0], [-1.905, -4.041, 1.905], [-5.715, -9.429, 1.905], [-5.715, 1.347, 1.905], [-9.525, -4.041, 1.905], [-5.715, -4.041, 1.905], [-3.81, -10.776, 1.905], [-3.81, -5.388, 1.905], [-7.62, -5.388, 1.905], [-7.62, 0.0, 1.905], [-3.81, 0.0, 1.905], [-7.62, 4.041, 3.81], [-3.81, -6.735, 3.81], [-7.62, -6.735, 3.81], [-7.62, -1.347, 3.81], [-3.81, -1.347, 3.81], [-9.525, -2.694, 3.81], [-1.905, -2.694, 3.81], [-5.715, -2.694, 3.81], [-5.715, 2.694, 3.81], [-5.715, -8.082, 3.81], [-9.525, -4.046, 5.71], [-1.905, -4.027, 5.732], [-5.707, -4.035, 5.72], [-5.719, 1.355, 5.722], [-5.716, -9.425, 5.726], [-7.623, 0.008, 5.704], [-0.005, -0.001, 5.72], [-3.812, 0.002, 5.718], [-7.612, -5.381, 5.707], [-3.805, -5.385, 5.715], [-7.61, -1.366, 7.592], [-7.621, -6.731, 7.609], [-3.806, -6.737, 7.621], [-3.813, -1.331, 7.635], [-7.628, 4.055, 7.647], [-5.716, 2.71, 7.622], [-9.528, -2.694, 7.607], [-5.717, -8.075, 7.636], [-1.912, -2.684, 7.65], [-5.697, -2.704, 7.641], [-7.587, 0.032, 9.431], [-7.624, -5.367, 9.486], [-0.044, 0.045, 9.528], [-3.783, -5.396, 9.527], [-3.819, 0.008, 9.552], [-5.704, -4.084, 9.536], [-9.53, -4.042, 9.529], [-1.875, -4.051, 9.56], [-5.71, 1.378, 9.552], [-1.94, 1.376, 9.577], [-3.788, -1.47, 11.351], [-7.502, -1.303, 11.334], [-9.442, -2.57, 11.284], [-5.79, 2.843, 11.346], [-7.67, -6.654, 11.414], [-3.798, -6.735, 11.442], [-5.765, -8.05, 11.481], [-5.71, -2.82, 11.496], [-7.68, 4.184, 11.516], [-1.895, -2.808, 11.55], [-7.153, -0.069, 13.445], [-2.231, -4.736, 13.424], [-4.238, -0.843, 13.623], [-11.266, -5.001, 13.574], [-8.385, -5.871, 13.672], [-7.496, -3.198, 13.664], [-2.544, 1.379, 13.666], [-4.833, -3.961, 13.68], [-10.223, -2.328, 13.776], [-5.334, 2.029, 13.794], [-8.181, 2.821, 13.85], [-5.456, -6.742, 13.892], [-1.689, -0.55, 15.677], [-9.316, -4.146, 15.71], [-2.748, -3.102, 15.687], [-5.591, -2.167, 15.763], [-6.415, 3.965, 15.756], [-8.397, -1.37, 15.76], [-4.494, -8.656, 15.778], [-7.373, -7.649, 15.836], [-3.57, -5.828, 15.786], [-6.484, -4.931, 15.832], [-7.332, 1.217, 15.89], [-4.472, 0.416, 15.969], [-5.452, 2.222, 17.932], [-2.561, 1.304, 17.89], [-11.181, -5.009, 17.847], [-6.457, -0.501, 17.929], [-3.533, -1.423, 17.873], [-8.335, 3.089, 17.82], [-7.406, -3.176, 17.869], [-4.551, -4.065, 17.837], [-9.335, 0.414, 17.85], [-8.354, -5.859, 17.877], [-5.462, -6.779, 17.861], [-10.242, -2.309, 17.847], [-4.486, 0.39, 19.952], [-1.647, -0.5, 19.94], [-6.431, 4.008, 19.96], [-5.457, -2.302, 19.948], [-2.627, -3.186, 19.937], [-7.388, 1.322, 19.936], [-6.425, -4.988, 19.948], [-3.594, -5.874, 19.936], [-8.335, -1.398, 19.95], [-7.377, -7.669, 19.975], [-4.531, -8.575, 19.944], [-9.286, -4.081, 19.955], [-3.559, -1.42, 22.049], [-8.354, 3.121, 22.025], [-5.454, 2.202, 22.032], [-4.529, -4.095, 22.071], [-9.275, 0.43, 21.967], [-6.368, -0.488, 21.996], [-5.526, -6.763, 22.052], [-10.275, -2.292, 21.971], [-7.339, -3.218, 22.016], [-2.616, 1.281, 22.057], [-11.221, -4.966, 22.034], [-8.363, -5.853, 22.061]]}, "structure_relaxed_in_r2scan": {"lattice_angstrom": [[-7.62, 5.388, 0.0], [-3.81, -10.776, 0.0], [-0.042, -1.718, 39.85]], "species": ["Au", "Au", "Au", "Au", "Au", "Au", "Au", "Au", "Au", "Au", "Au", "Au", "Au", "Au", "Au", "Au", "Au", "Au", "Au", "Au", "Au", "Au", "Au", "Au", "Zn", "S", "Zn", "Zn", "S", "S", "Zn", "Zn", "S", "S", "S", "S", "S", "S", "S", "Zn", "Zn", "Zn", "Zn", "Zn", "Zn", "Zn", "Zn", "Zn", "Zn", "S", "S", "S", "S", "S", "S", "S", "S", "S", "S", "Zn", "Zn", "Zn", "Zn", "Zn", "S", "S", "S", "S", "S", "Zn", "Zn", "Zn", "Zn", "Zn", "S", "S", "S", "S", "S", "Zn", "Zn", "Zn", "Zn", "Zn", "S", "S", "S", "S", "S", "Zn", "Zn", "Zn", "Zn", "Zn", "S", "S", "S", "S", "S", "Zn", "Zn", "Zn", "Zn", "Zn", "S", "S", "S", "S", "S", "Zn", "Zn", "Zn", "Zn", "Zn", "S", "S", "S", "S", "S", "Zn", "Zn", "Zn", "Zn", "Zn", "S", "S", "S", "S", "S", "Zn", "Zn", "Zn", "Zn", "Zn", "Zn", "Zn", "Zn", "Zn", "Zn", "S", "S", "S", "S", "S", "S", "S", "Zn", "Zn", "S", "S", "Zn", "Zn", "S", "Zn", "Au", "Au", "Au", "Au", "Au", "Au", "Au", "Au", "Au", "Au", "Au", "Au", "Au", "Au", "Au", "Au", "Au", "Au", "Au", "Au", "Au", "Au", "Au", "Au", "Au", "Au", "Au", "Au", "Au", "Au", "Au", "Au", "Au", "Au", "Au", "Au", "Au", "Au", "Au", "Au", "Au", "Au", "Au", "Au", "Au", "Au", "Au", "Au", "Au", "Au", "Au", "Au", "Au", "Au", "Au", "Au", "Au", "Au", "Au", "Au"], "cartesian_positions_angstrom": [[-8.233, 0.38, -15.987], [-3.46, -4.228, -15.917], [-10.281, -4.973, -15.854], [-7.352, -5.862, -15.772], [-7.374, 3.084, -15.845], [-4.476, 2.061, -15.794], [-4.563, -6.795, -15.744], [-2.624, -1.469, -15.709], [-9.415, -2.186, -15.744], [-1.67, 1.187, -15.749], [-6.629, -3.132, -15.644], [-5.495, -0.593, -15.648], [-9.254, -6.765, -13.934], [-4.43, -2.657, -13.892], [-6.42, -7.79, -13.817], [-1.53, -3.391, -13.8], [-8.716, -3.96, -13.671], [-6.356, 1.388, -13.657], [-3.734, -8.626, -13.642], [-0.768, -0.528, -13.687], [-8.077, -0.825, -13.607], [-3.683, 0.351, -13.556], [-6.139, -4.749, -13.341], [-3.414, -5.433, -13.43], [-5.698, -2.773, -11.556], [-3.842, -1.195, -11.496], [-9.528, -2.783, -11.495], [-5.735, 2.766, -11.502], [-7.586, -6.685, -11.402], [-7.654, 4.133, -11.392], [-1.954, -2.538, -11.372], [-5.631, -7.937, -11.318], [-3.697, -6.661, -11.321], [-7.601, -1.453, -11.335], [-5.738, 1.407, -9.584], [-1.895, -3.99, -9.556], [-5.68, -4.013, -9.546], [-1.903, 1.377, -9.535], [-9.514, -4.055, -9.527], [-7.619, 0.035, -9.563], [-7.586, -5.364, -9.503], [-3.846, 0.064, -9.54], [-7.623, 5.425, -9.49], [-3.78, -5.328, -9.431], [-9.505, -2.682, -7.643], [-5.714, -2.66, -7.647], [-5.715, 2.714, -7.644], [-5.714, -8.067, -7.615], [-1.902, -2.665, -7.63], [-3.808, -1.312, -7.645], [-7.618, -1.313, -7.636], [-7.613, -6.724, -7.604], [-7.618, 4.058, -7.603], [-3.799, -6.734, -7.588], [-5.713, -4.019, -5.731], [-5.715, 1.358, -5.729], [-1.907, -4.026, -5.725], [-5.713, -9.426, -5.714], [-9.516, -4.028, -5.721], [-3.813, 0.005, -5.72], [-7.614, -5.376, -5.709], [0.009, 0.013, -5.706], [-3.812, -5.372, -5.702], [-7.62, 0.008, -5.718], [-3.81, -1.347, -3.81], [-7.62, -6.735, -3.81], [-7.62, 4.041, -3.81], [-3.81, -6.735, -3.81], [-7.62, -1.347, -3.81], [-5.715, -8.082, -3.81], [-5.715, -2.694, -3.81], [-9.525, -2.694, -3.81], [-1.905, -2.694, -3.81], [-5.715, 2.694, -3.81], [-5.715, -9.429, -1.905], [-5.715, -4.041, -1.905], [-9.525, -4.041, -1.905], [-1.905, -4.041, -1.905], [-5.715, 1.347, -1.905], [-3.81, -5.388, -1.905], [-3.81, 0.0, -1.905], [-7.62, 0.0, -1.905], [-3.81, -10.776, -1.905], [-7.62, -5.388, -1.905], [-3.81, -6.735, 0.0], [-3.81, -1.347, 0.0], [-7.62, -1.347, 0.0], [-7.62, 4.041, 0.0], [-7.62, -6.735, 0.0], [-1.905, -2.694, 0.0], [-5.715, -8.082, 0.0], [-5.715, 2.694, 0.0], [-9.525, -2.694, 0.0], [-5.715, -2.694, 0.0], [-1.905, -4.041, 1.905], [-5.715, -9.429, 1.905], [-5.715, 1.347, 1.905], [-9.525, -4.041, 1.905], [-5.715, -4.041, 1.905], [-3.81, -10.776, 1.905], [-3.81, -5.388, 1.905], [-7.62, -5.388, 1.905], [-7.62, 0.0, 1.905], [-3.81, 0.0, 1.905], [-7.62, 4.041, 3.81], [-3.81, -6.735, 3.81], [-7.62, -6.735, 3.81], [-7.62, -1.347, 3.81], [-3.81, -1.347, 3.81], [-9.525, -2.694, 3.81], [-1.905, -2.694, 3.81], [-5.715, -2.694, 3.81], [-5.715, 2.694, 3.81], [-5.715, -8.082, 3.81], [-9.525, -4.046, 5.714], [-1.904, -4.027, 5.732], [-5.708, -4.036, 5.721], [-5.717, 1.354, 5.724], [-5.716, -9.426, 5.728], [-7.623, 0.008, 5.706], [-0.004, -0.003, 5.723], [-3.811, -0.0, 5.723], [-7.612, -5.382, 5.71], [-3.805, -5.385, 5.714], [-7.612, -1.363, 7.591], [-7.619, -6.735, 7.605], [-3.806, -6.742, 7.609], [-3.811, -1.332, 7.639], [-7.621, 4.057, 7.647], [-5.714, 2.707, 7.631], [-9.527, -2.698, 7.62], [-5.717, -8.081, 7.647], [-1.908, -2.68, 7.654], [-5.698, -2.701, 7.646], [-7.589, 0.033, 9.44], [-7.623, -5.378, 9.497], [-0.042, 0.037, 9.546], [-3.78, -5.394, 9.517], [-3.814, 0.004, 9.57], [-5.705, -4.083, 9.529], [-9.526, -4.045, 9.538], [-1.875, -4.046, 9.551], [-5.706, 1.371, 9.554], [-1.935, 1.375, 9.584], [-3.795, -1.485, 11.348], [-7.51, -1.312, 11.325], [-9.444, -2.576, 11.311], [-5.763, 2.823, 11.366], [-7.655, -6.668, 11.404], [-3.788, -6.74, 11.406], [-5.744, -8.04, 11.498], [-5.719, -2.82, 11.499], [-7.658, 4.147, 11.504], [-1.892, -2.799, 11.548], [-7.185, -0.051, 13.423], [-2.281, -4.743, 13.377], [-4.266, -0.835, 13.617], [-11.273, -5.005, 13.571], [-8.406, -5.896, 13.687], [-7.52, -3.212, 13.673], [-2.536, 1.397, 13.665], [-4.87, -3.945, 13.695], [-10.221, -2.36, 13.814], [-5.333, 2.015, 13.812], [-8.194, 2.769, 13.871], [-5.437, -6.735, 13.944], [-1.686, -0.562, 15.649], [-9.309, -4.162, 15.747], [-2.777, -3.106, 15.67], [-5.596, -2.16, 15.771], [-6.436, 3.962, 15.738], [-8.374, -1.377, 15.763], [-4.492, -8.681, 15.803], [-7.382, -7.657, 15.848], [-3.545, -5.821, 15.787], [-6.491, -4.936, 15.854], [-7.291, 1.194, 15.915], [-4.439, 0.417, 15.981], [-5.458, 2.234, 17.928], [-2.564, 1.308, 17.903], [-11.177, -5.009, 17.862], [-6.444, -0.507, 17.952], [-3.514, -1.426, 17.87], [-8.332, 3.093, 17.796], [-7.407, -3.175, 17.867], [-4.537, -4.06, 17.821], [-9.323, 0.417, 17.849], [-8.35, -5.864, 17.889], [-5.454, -6.779, 17.844], [-10.248, -2.305, 17.84], [-4.485, 0.393, 19.931], [-1.642, -0.497, 19.918], [-6.428, 4.015, 19.951], [-5.449, -2.301, 19.938], [-2.625, -3.176, 19.924], [-7.398, 1.34, 19.926], [-6.413, -4.989, 19.922], [-3.602, -5.853, 19.906], [-8.341, -1.393, 19.931], [-7.388, -7.653, 19.969], [-4.547, -8.559, 19.928], [-9.283, -4.076, 19.94], [-3.575, -1.41, 22.021], [-8.368, 3.136, 21.987], [-5.451, 2.206, 21.999], [-4.546, -4.076, 22.045], [-9.288, 0.452, 21.929], [-6.376, -0.473, 21.957], [-5.536, -6.738, 22.039], [-10.276, -2.28, 21.91], [-7.331, -3.21, 21.977], [-2.632, 1.308, 22.02], [-11.244, -4.936, 21.995], [-8.372, -5.83, 22.044]]}}], "notes_on_the_results": {"notes": ["the calculated gap is 0.2 to 0.4 eV narrower than the measured one"]}, "run_times": ["structure search with the learned potential PET-MAD, 8 runs (79 to 214 atoms): 246 to 975 s each on 16 vCPUs (AMD EPYC, Intel Xeon).", "r²SCAN relaxation in our DFT code, 3 runs (126 to 170 atoms): 201 to 222 s each on 16 vCPUs (AMD EPYC).", "r²SCAN single point in our DFT code (170 atoms): 1,193 s on 60 vCPUs (Intel Xeon).", "r²SCAN single point in our DFT code (126 atoms): 129 s on 16 vCPUs (AMD EPYC).", "r²SCAN single point in our DFT code, 2 runs (167 to 214 atoms): 212 to 227 s each on 60 vCPUs (AMD EPYC).", "r²SCAN relaxation in our DFT code (214 atoms): 144 s on 60 vCPUs (Intel Xeon)."]}